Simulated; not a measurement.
{"formula": "Bi2GeO5", "space_group": "Cmc2_1", "property": "orbital make-up of the electronic states", "method": {"name": "r²SCAN, with Löwdin's projections of the states", "program": "our DFT code", "known_error": "In our tests on 61 crystals, our DFT code and VASP agreed within 0.05 eV on a centre and 1 point on a share nine times in ten, but another choice of orbitals often changes a share by 10 to 60% of itself, and typically moves a centre by 0.1 eV, or by 0.3 for an early metal's d and 0.7 for a metal's p."}, "notes": ["Our DFT code projects the states on free atoms' orbitals, made orthogonal by Löwdin's method, and our own script averages over energy, so counts and shares are approximate.", "A shell's centre is the mean energy of the middle 80% of its filled states, over all its element's atoms, and its marks are the means around their 10% and 90% points. Its count includes its share of the bonds, so a formally empty shell has one too.", "What a shell has below the lowest energy that is counted, as in the 2s bands of N, O and F, is left out, so its count can be short.", "Energies are from the valence-band top, and states are counted down to −12 eV, or −17 for Bi 6s and Ge 4s. A shell may have gaps between its marks, so its centre is a mean and needn't be a level. Weight in a distant band can pull a mark far out, and the centre too.", "The shares of the highest filled and the lowest empty state are means over any states that are degenerate with them. Those within 0.3 eV can differ, since a flatter band nearby can outweigh that state.", "The rest of the states lies in shells that aren't named, such as most elements' outer s, or in no orbital, as between the atoms.", "These states are calculated without spin–orbit coupling, which would split Bi 6p.", "The remaining notes are on the crystal's structure and ground state.", "With spin–orbit coupling a gap in r²SCAN is usually too narrow, so it needn't be nearer the real one than the gap without."], "caution": "The crystal's structure or ground state is in some doubt; see the notes after the results.", "structure": {"cell": {"a": 15.722, "b": 5.52, "c": 5.402}, "sites": [["Bi", "8b", 0.1684, 0.2194, 0], ["Ge", "4a", 0, 0.3138, 0.4577], ["O", "4a", 0, 0.4164, 0.7717], ["O", "8b", 0.0959, 0.1682, 0.4064], ["O", "8b", 0.2481, 0.0147, 0.7235]], "relaxed_in": "r²SCAN", "starting_structure": "a calculated one from the Materials Project"}, "values": {"filled_shells": {"Bi 6s": {"electrons_per_atom": 1.8, "centre_eV": -7.92, "lower_mark_eV": -9.8, "upper_mark_eV": -0.6}, "Bi 6p": {"electrons_per_atom": 1.3, "centre_eV": -3.41, "lower_mark_eV": -5.1, "upper_mark_eV": -1.1}, "Ge 4s": {"electrons_per_atom": 0.5, "centre_eV": -7.58, "lower_mark_eV": -9.3, "upper_mark_eV": -4.5}, "Ge 4p": {"electrons_per_atom": 1.0, "centre_eV": -4.46, "lower_mark_eV": -7.2, "upper_mark_eV": -2.2}, "O 2p": {"electrons_per_atom": 5.0, "centre_eV": -2.56, "lower_mark_eV": -6.1, "upper_mark_eV": -0.7}}, "shares_within_0.3_eV_of_the_valence_band_top_percent": {"O 2p": 75, "Bi 6s": 16, "Bi 6p": 6, "the rest": 2}, "shares_within_0.3_eV_of_the_conduction_band_bottom_percent": {"Bi 6p": 57, "O 2p": 12, "Ge 4s": 10, "Bi 6s": 5, "Ge 4p": 1, "the rest": 16}, "shares_of_the_highest_filled_state_percent": {"O 2p": 79, "Bi 6s": 15, "Bi 6p": 4, "the rest": 2}, "shares_of_the_lowest_empty_state_percent": {"Bi 6p": 57, "O 2p": 11, "Ge 4s": 11, "Bi 6s": 7, "the rest": 13}}, "ground_state": {"method": "r²SCAN", "program": "our DFT code", "energy_above_hull_meV_per_atom": 8, "magnetic_order": "none"}, "notes_on_the_results": {"notes": ["The remaining notes are on the crystal's structure and ground state.", "Learned potentials relaxed some other structures of this formula and put them higher, and DFT didn't calculate them, so one may still be lower.", "Without spin–orbit coupling, a wide gap in r²SCAN of an oxide of Bi is typically within about 10% of the measured edge of absorption."]}, "run_times": {"this_property": ["Our DFT code, r²SCAN single point with density of states (16 atoms, 5×5×5 k-mesh, 1,210-point k-mesh for the density of states): 55 s on 16 vCPUs (AMD EPYC)."]}}